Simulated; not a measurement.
{"formula": "NdY3S6", "space_group": "P2_1/m", "property": "dielectric response", "method": {"name": "r²SCAN perturbation theory, at 0 K", "program": "our DFT code", "known_error": "In our tests against measurements, in r²SCAN, electronic permittivities of main-group and closed-shell compounds were typically 4% too high (65 crystals), and static ones under 20 were 4% off (85, mostly measured at room temperature), but no tested crystal had 4f in the core without being an oxide."}, "notes": ["In our tests on crystals that have gaps under 1.5 eV and no Pb or Bi, the electronic permittivity was up to 40% off.", "The indices and the reflectance, at normal incidence, hold well below the gap and above the vibrations, and the polarisability is by Clausius and Mossotti's relation. A single permittivity is a mean over directions, and the single index and the reflectance follow from the mean electronic permittivity. The principal indices are listed lowest first, and the birefringence is their spread.", "Tensors have x along a and y in the plane of a and b, and a Born tensor is that of the atom at its site's listed position, with a row for each direction of the field. An element's sites are numbered in the structure's order.", "The listed frequencies are harmonic, at Γ and transverse, with each degenerate set given once. Stability away from Γ wasn't calculated.", "The remaining notes are on the crystal's structure and ground state.", "Nd is calculated as trivalent, with its 4f electrons held in the core, so their moment and levels are left out. Its PAW file is pslibrary's, regenerated with an added f projector that was set by agreement with VASP.", "The gap in r²SCAN is typically 20 to 30% too narrow, by our tests."], "caution": "Some of these results are doubtful; see the notes after them.", "structure": {"cell": {"a": 11.082, "b": 3.991, "c": 11.357, "beta": 108.71}, "sites": [["Nd", "2e", 0.0484, 0.25, 0.194], ["Y", "2e", 0.1615, 0.25, 0.5862], ["Y", "2e", 0.4394, 0.25, 0.3323], ["Y", "2e", 0.6809, 0.25, 0.0024], ["S", "2e", 0.1164, 0.25, 0.9628], ["S", "2e", 0.3957, 0.25, 0.5596], ["S", "2e", 0.4773, 0.25, 0.1116], ["S", "2e", 0.7371, 0.25, 0.7731], ["S", "2e", 0.8048, 0.25, 0.2513], ["S", "2e", 0.9181, 0.25, 0.5947]], "relaxed_in": "r²SCAN", "starting_structure": "a calculated one from the Materials Project"}, "values": {"static_permittivity": 15.4, "electronic_permittivity": 6.28, "ionic_permittivity": 9.17, "refractive_index": 2.51, "principal_refractive_indices": [2.477, 2.515, 2.523], "birefringence": 0.046, "reflectance_below_the_gap": 0.184, "electronic_polarisability_Å3_per_formula_unit": 36.2, "static_permittivity_tensor": [[14.2, 0, 0.2], [0, 16.8, 0], [0.2, 0, 15.3]], "electronic_permittivity_tensor": [[6.16, 0, -0.07], [0, 6.33, 0], [-0.07, 0, 6.34]], "born_charges_e": [{"site": "Nd", "mean": 3.89, "tensor": [[3.73, 0, -0.18], [0, 4.08, 0], [-0.34, 0, 3.86]]}, {"site": "Y1", "mean": 3.88, "tensor": [[3.87, 0, -0.28], [0, 4.26, 0], [-0.08, 0, 3.53]]}, {"site": "Y2", "mean": 3.92, "tensor": [[3.08, 0, 0.35], [0, 4.12, 0], [0.1, 0, 4.54]]}, {"site": "Y3", "mean": 3.74, "tensor": [[3.9, 0, 0.11], [0, 3.6, 0], [0.41, 0, 3.71]]}, {"site": "S1", "mean": -2.53, "tensor": [[-2.3, 0, -0.31], [0, -2.97, 0], [-0.33, 0, -2.31]]}, {"site": "S2", "mean": -2.67, "tensor": [[-3.17, 0, -0.06], [0, -2.37, 0], [-0.03, 0, -2.48]]}, {"site": "S3", "mean": -2.47, "tensor": [[-2.57, 0, 0.41], [0, -2.3, 0], [0.25, 0, -2.55]]}, {"site": "S4", "mean": -2.6, "tensor": [[-2.75, 0, -0.44], [0, -2.99, 0], [-0.21, 0, -2.06]]}, {"site": "S5", "mean": -2.55, "tensor": [[-1.87, 0, 0.21], [0, -2.52, 0], [0.24, 0, -3.25]]}, {"site": "S6", "mean": -2.61, "tensor": [[-1.92, 0, 0.2], [0, -2.9, 0], [0, 0, -3.0]]}], "infrared_active_frequencies_cm-1": [51, 75, 76, 80, 84, 116, 138, 149, 163, 183, 189, 189, 192, 204, 211, 215, 217, 230, 236, 238, 248, 257, 277, 293, 304, 310, 334], "permittivity_that_each_adds": [0.0, 0.0, 0.05, 0.03, 0.02, 0.02, 0.04, 0.26, 0.42, 0.77, 0.35, 0.83, 2.27, 0.52, 0.52, 1.14, 0.01, 0.11, 0.94, 0.22, 0.21, 0.15, 0.0, 0.02, 0.0, 0.14, 0.13], "other_optical_frequencies_cm-1": [74, 74, 79, 88, 89, 96, 98, 115, 135, 149, 155, 167, 191, 201, 206, 211, 219, 223, 224, 227, 233, 247, 248, 251, 253, 270, 297, 306, 337, 349], "highest_polar_longitudinal_frequency_cm-1": 364}, "ground_state": {"method": "r²SCAN", "program": "our DFT code", "energy_above_hull_meV_per_atom": 0, "magnetic_order_without_4f_moments": "none"}, "notes_on_the_results": {"notes": ["The least direct gap is only 1.38 eV in r²SCAN, whose gaps are usually too narrow, so the electronic permittivity and the figures that grow with it may be too large. In our tests r²SCAN's ε∞ was 7% above measurement in GaAs, but 29% in Cu₂O, whose band edge has d states.", "Of the 9.17 that the ions add to the mean permittivity, 2.27 comes from the vibration at 192 cm⁻¹ (kinetic energy 76% S and 19% Y), 1.14 from that at 215 cm⁻¹ (79% S and 21% Y) and 0.94 from that at 236 cm⁻¹ (77% S and 23% Y). The lowest vibration that adds 0.1 or more is at 149 cm⁻¹ (59% Y, 28% S and 13% Nd), and adds 0.26. The polar vibrations' mean frequency, weighted by what each adds and taken over inverse squares, is 198 cm⁻¹. That leaves out those under 84 cm⁻¹, which together add only 0.08.", "The lowest optical vibration's kinetic energy is 65% Y and 31% S, and the highest one's 88% S and 11% Y.", "The structure's symmetry forbids piezoelectricity."]}, "run_times": {"this_property": ["Our DFT code, r²SCAN DFPT Γ-point phonons, permittivity and Born charges with their ground state (20 atoms, 48 k-points, 336-point k-mesh for the field's response in a reduced basis): 15 min on 16 vCPUs (AMD EPYC)."]}}